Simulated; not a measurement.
{"formula": "FrAuBr3", "space_group": "I4/mmm", "property": "spin–orbit splittings at the band edges", "method": {"name": "r²SCAN with spin–orbit coupling", "program": "dft", "known_error": "In our tests on 11 semiconductors with no atom heavier than tellurium, r²SCAN's split-off energies were typically 5% under the measured ones (in Carrier and Wei, arXiv:cond-mat/0403409), while its gaps are usually too narrow, and its spin splittings have had only one test against measurement (Sakano et al., arXiv:1205.3005)."}, "notes": ["The bands, and so the gap, were made self-consistent with spin–orbit coupling, with no atom moved.", "The crystal has an inversion, which with time reversal keeps every level twofold, so no band's spins are split.", "Coordinates of k are in the reciprocal axes of the conventional cell.", "The remaining notes are on the crystal's structure and ground state.", "Nearly all the compounds of Fr from which the hull is built are copies of like elements' compounds, so a missing competing phase is likelier than usual."], "caution": "The crystal's structure or ground state is in some doubt; see the notes after the results.", "values": {"r²SCAN_gap_without_the_coupling_eV": 0.54, "r²SCAN_gap_with_the_coupling_eV": 0.49, "valence_top_at": "near k = (0.41, 0, 0)", "conduction_bottom_at": "near k = (0.49, 0, 0)", "valence_spin_splitting_meV": 0, "valence_spin_splitting_coefficient_α_eV_Å": 0, "conduction_spin_splitting_meV": 0, "conduction_spin_splitting_coefficient_α_eV_Å": 0}, "structure": {"cell": {"a": 7.726, "c": 11.339}, "sites": [["Fr", "4d", 0, 0.5, 0.25], ["Au", "2a", 0, 0, 0], ["Au", "2b", 0, 0, 0.5], ["Br", "4e", 0, 0, 0.2156], ["Br", "8h", 0.272, 0.272, 0]], "relaxed_in": "r²SCAN+rVV10", "starting_structure": "a guess, made by putting other elements into another crystal's structure, with its cell estimated from like compounds, by learned potentials and a fit to DFT's volumes"}, "ground_state": {"method": "r²SCAN+rVV10", "program": "dft", "energy_above_hull_meV_per_atom": 0, "magnetic_order": "none"}, "notes_on_the_results": {"notes": ["Without the coupling, neither edge is a threefold level that lies clear of the other bands, so no split-off energy is given.", "The remaining notes are on the crystal's structure and ground state.", "The crystal's relaxation began in space group C2/m with 10 atoms in the primitive cell, and ended within 0.03 Å of the higher symmetry of space group I4/mmm.", "In our tests on compounds of Rh, Ir, Pd, Pt or Au with oxygen or a halogen, so narrow a gap in r²SCAN+rVV10 was typically 45 to 65% narrower than HSE06's, which may itself be too wide."]}, "run_times": {"this_property": ["r²SCAN single point, 2 runs (10 atoms): 28 s (3×3×3 k-mesh) and 70 s (5×5×5 k-mesh) on 4 vCPUs (Intel Xeon).", "r²SCAN single point with band energies, 3 runs (10 atoms, 72 k-points): from 14 s (bands at 52 k-points) to 25 s (bands at 135 k-points) on 16 vCPUs (Intel Xeon), summing to 58 s.", "r²SCAN single point with band energies (10 atoms, 72 k-points, bands at 15 k-points): 31 s on 4 vCPUs (Intel Xeon).", "r²SCAN+SOC single point with band energies (10 atoms, 48 k-points, with a search for the band edges over many further k-points): 12 min on 16 vCPUs (Intel Xeon).", "Together these used 3.6 vCPU-hours."]}}